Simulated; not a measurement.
{"formula": "Pb0.622Zn0.378Se", "space_group": "Fm-3m", "property": "random alloy", "of": {"alloy": "Pb1-xZnxSe", "x": 0.378}, "method": {"name": "r²SCAN+rVV10 on a special quasirandom cell of 90 atoms, at 0 K and without the entropy of mixing; the gap is HSE06's without spin–orbit coupling, self-consistent on one k-point, plus what a dense mesh adds in the end members, and with degenerate band edges averaged", "program": "The DFT code, and icet 4.0 for the arrangement", "known_error": "In our tests on 56 compounds of Tl, Pb or Bi, HSE06 without spin–orbit coupling missed the measured gap by 0.5 eV on average, and was usually too wide."}, "notes": ["The distances are means over each shared site's 6 nearest atoms in the structure that is given, and leave out any bond that the cell has formed since.", "The formation energy is relative to fcc Pb, hcp Zn and trigonal Se."], "caution": "Some of these results are doubtful; see the notes after them.", "values": {"band_gap_eV": 1.72, "band_gap_with_spin_orbit_eV": 1.36, "gap_type": null, "bowing_at_this_x_eV": null, "end_members_gaps_in_this_structure_eV": {"PbSe": 0.72}, "mixing_energy_meV_per_atom": 19.8, "interaction_parameter_eV_per_shared_site": 0.168, "formation_energy_eV_per_atom": -0.602, "density_g_per_cm3": 7.26, "volume_Å3_per_atom": 26.61, "volume_above_vegards_law_percent": 8.1, "mean_lengths_of_the_given_structures_bonds_Å": {"Pb–Se": 3.11, "Zn–Se": 2.94}}, "structure": {"cell": {"a": 5.972}, "sites": [[{"Pb": 0.622, "Zn": 0.378}, "4a", 0, 0, 0], ["Se", "4b", 0.5, 0.5, 0.5]], "relaxed_in": "r²SCAN+rVV10", "starting_structure": "one between the relaxed PbSe and ZnSe, both begun in the structure of PbSe, which is a measured one from the Crystallography Open Database"}, "ground_state": {"method": "r²SCAN+rVV10", "program": "dft", "energy_above_hull_meV_per_atom": 127}, "notes_on_the_results": {"notes": ["The cell didn't keep the structure that is given, since its atoms moved up to 1.2 Å from their sites, so its values are those of a distorted form.", "The valence top has only 10% of its weight at L and the conduction bottom has only 38% of its weight at L, unlike an end member's, so the gap counts as neither direct nor indirect. It may be narrower in a larger cell.", "The gap with spin–orbit coupling is HSE06's, less the 0.36 eV that the coupling takes from r²SCAN+rVV10's gap in this cell.", "The bowing has no value, since ZnSe has no gap in this structure.", "By a learned potential, ZnSe would distort in this structure and gain 98 meV per atom. Its energy and volume leave that out, while the alloy's cell was free to distort, so the mixing energy may be too low, and the departure from Vegard's law may be the distortion's.", "Among measured and predicted phases the hull is of PbSe (Fm-3m) and ZnSe (F-43m), and lies 107 meV per atom below the end members in this structure, from which the mixing energy is taken.", "The structure is the supercell's average, in PbSe's symmetry, and the atoms lie up to 1.18 Å from its sites. A learned potential took the relaxation's first steps, and DFT finished it."]}, "run_times": {"this_property": ["r²SCAN+rVV10 single point, 4 runs (2 atoms): from 3 s (6×6×6 k-mesh, spin-polarised) to 8 s (360 k-points) on 4 vCPUs (AMD EPYC), summing to 17 s.", "r²SCAN+rVV10 relaxation (2 atoms, 7×7×7 k-mesh, 4 steps): 10 s on 4 vCPUs (AMD EPYC 7R43).", "r²SCAN+rVV10 single point with band energies, 2 runs (2 atoms, 7×7×7 k-mesh): 3 s (bands at 73 k-points) and 3 s (bands at 3 k-points) on 4 vCPUs (Intel Xeon 6975P-C).", "r²SCAN+rVV10+SOC single point with band energies (2 atoms, 6×6×6 k-mesh, bands at 6 k-points): 4 s on 4 vCPUs (AMD EPYC 9R45).", "r²SCAN+rVV10+SOC single point with density of states (2 atoms, 13×13×13 k-mesh): 9 s on 4 vCPUs (AMD EPYC).", "The learned potential PET-MAD, first guess at the structure, which DFT may not use (2 atoms): 12 s on 4 vCPUs (AMD EPYC).", "r²SCAN+rVV10 single point, 5 runs (2 atoms): from 4 s (6×6×6 k-mesh, spin-polarised) to 9 s (360 k-points) on 4 vCPUs (Intel Xeon), summing to 29 s.", "r²SCAN+rVV10 relaxation, 2 runs (2 atoms): 8 s (13×13×13 k-mesh, 5 steps) and 11 s (18×18×18 k-mesh, 4 steps) on 4 vCPUs (Intel Xeon).", "r²SCAN+rVV10 relaxation (90 atoms, 2×2×2 k-mesh, 10 steps): 8.1 min on 16 vCPUs (Intel Xeon).", "r²SCAN+rVV10 single point with band energies, 5 runs (2 atoms): from 4 s (11×11×11 k-mesh, bands at 6 k-points) to 6 s (45 k-points, bands at 4 k-points) on 4 vCPUs (Intel Xeon), summing to 27 s.", "r²SCAN+rVV10 single point with band energies (90 atoms, 1 k-point, bands at 4 k-points): 65 s on 16 vCPUs (Intel Xeon).", "The learned potential PET-MAD, relaxations of the shaken end members, with the choice of their supercell (90 atoms): 4.4 min on 4 vCPUs (AMD EPYC).", "HSE06 single point with band energies, 3 runs (2 atoms, bands at 4 k-points): from 6 s (7×7×7 k-mesh) to 13 s (6×6×6 k-mesh) on 16 vCPUs (Intel Xeon), summing to 28 s.", "icet and the learned potential PET-MAD, search for a special quasirandom structure, and its relaxation to start DFT from (90 atoms): 2.9 min on 4 vCPUs (AMD EPYC).", "r²SCAN+rVV10+SOC single point with band energies (2 atoms, 45 k-points, bands at 4 k-points): 11 s on 4 vCPUs (Intel Xeon).", "r²SCAN+rVV10+SOC single point with band energies (90 atoms, 1 k-point, bands at 1 k-point): 94 s on 16 vCPUs (AMD EPYC).", "HSE06 single point with unfolded bands (90 atoms, 1 k-point, bands at 1 k-point): 24 min on 32 vCPUs (Intel Xeon).", "Together these used 16 vCPU-hours.", "Of these, the runs added for a random alloy's supercell (methods run: r²SCAN+rVV10, a learned potential, HSE06, r²SCAN+rVV10+SOC) used 16 vCPU-hours.", "A calculation may also rest on runs that weren't added for it.", "Its runs, timed or not, include those on its pure end members."]}}